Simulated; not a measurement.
{"formula": "Cu2GaAlSe4", "space_group": "I-42m", "property": "point defect", "of": {"defect": "F on Se's site"}, "method": {"name": "HSE06 supercell at one k-point, with the atoms held where r²SCAN left them after a search in PBEsol, and corrected for its size", "program": "VASP 6.6.1, with our DFT code for the band gap and the permittivities, our DFT code for the step to the valence-band top, and pydefect 0.10.1 for the correction", "known_error": "Twenty donors' levels were 0.13 eV from measured ones on average, but the eight deeper than 0.1 eV were 0.3 off and the worst 1.2. Any check of this hybrid's levels against measurement, here or in the notes, used r²SCAN's step from the supercell's highest filled level to the valence-band top. None was repeated with the hybrid's own step, which is used here. That step is calculated in our DFT code, and is taken to be the same in VASP."}, "notes": ["Charges from +1 to −1 were calculated, in a supercell of 48 atoms whose images lie 10.4 Å apart. There, at one mean-value k-point, away from Γ, VASP relaxed nine defect structures with PBEsol, and then, with r²SCAN, the best at each charge that the defect held. A relaxation stops, often at its first step in the second functional, once it is predicted to gain under 4 meV more in the first or 8 meV in the second, and that gain is counted. One that runs out of steps may have up to 50 meV left. The size correction (after Kumagai and Oba) uses a static permittivity of 9.9 to 10.7 by axis.", "Only the nearest neighbours are listed, so longer bonds may be left out.", "The remaining notes are on the crystal's structure and ground state.", "r²SCAN puts Cu's and Ag's filled d levels too high, so such a compound's gap is typically 0.6 to 1.1 eV too narrow, and can close."], "caution": "Some of these results are doubtful; see the notes after them.", "structure": {"cell": {"a": 5.542, "c": 11.294}, "sites": [["Cu", "4d", 0, 0.5, 0.25], ["Ga", "2a", 0, 0, 0], ["Al", "2b", 0, 0, 0.5], ["Se", "8i", 0.2481, 0.2481, 0.3728]], "relaxed_in": "r²SCAN", "starting_structure": "a calculated one from the Alexandria database"}, "values": {"host_band_gap_eV": 1.37, "stable_charges": [1, 0, -1], "transition_levels": [{"charges": "+1/0", "above_valence_band_eV": 0.87, "below_conduction_band_eV": 0.49}, {"charges": "0/-1", "above_valence_band_eV": 0.89, "below_conduction_band_eV": 0.48}]}, "ground_state": {"method": "r²SCAN", "program": "our DFT code", "energy_above_hull_meV_per_atom": 13, "magnetic_order": "none"}, "notes_on_the_results": {"notes": ["VASP then ran HSE06 on three of the defect's structures and on the perfect cell, with the atoms held. Those are the states that were stable in r²SCAN or might become so, and the hybrid hasn't tested any other charge. The valence-band top is the perfect cell's highest level, moved by HSE06's own step from its k-point to the true top, and the gap of 1.4 eV is HSE06's by our DFT code. The step from the perfect cell's highest filled level to the valence-band top is 0.32 eV, by two HSE06 runs in our DFT code on r²SCAN's structures: the perfect supercell at its one k-point, and the crystal's own cell on a k-mesh. Having only one k-point shifts that level, usually downwards through the exact exchange, and counting the step from it cancels that error.", "As the Fermi level rises through the gap, the defect's charge goes from +1 to 0, then −1. (+1/0) lies 0.87 eV above the valence-band top and 0.49 eV below the conduction-band bottom. (0/−1) lies 0.89 eV above the valence-band top and 0.48 eV below the conduction-band bottom.", "Counting from the valence-band top, the study from r²SCAN's energies, in the same gap, has (+1/0) at 0.84 eV; (0/−1) at 0.97 eV.", "At a charge of +1, it has 1 Al at 1.71 Å and 1 Ga at 2.64 Å, where Se had 2 Cu at 2.40 Å, 1 Al at 2.42 Å and 1 Ga at 2.44 Å (of which 2 Cu are now 3.49 to 3.53 Å away), and lies 0.8 Å off the site. At a charge of 0, with one unpaired electron and 45% of the atoms' spin on one Ga, it has 1 Al at 1.69 Å, where Se had 2 Cu at 2.40 Å, 1 Al at 2.42 Å and 1 Ga at 2.44 Å (of which 2 Cu are now 3.06 to 3.26 Å away and 1 Ga is now 2.81 Å away), and lies 0.8 Å off the site. At a charge of −1, it has 1 Al at 1.68 Å, where Se had 2 Cu at 2.40 Å, 1 Al at 2.42 Å and 1 Ga at 2.44 Å (of which 2 Cu are now 2.90 to 3.12 Å away and 1 Ga is now 2.70 Å away), and lies 1.0 Å off the site, and one Ga atom has moved 0.8 Å towards the defect's site.", "Not every starting structure settled in the search for a distortion that traps an electron at a charge of +1, so a lower state at a charge of 0 may have been missed.", "The charge 0 is stable by only 0.01 eV, which is within this method's error, so it may not be stable at all.", "The remaining notes are on the crystal's structure and ground state.", "Another structure of this formula, one from the Materials Project in space group I-4, lies 12 meV per atom below the crystal."]}, "run_times": {"this_property": ["Our DFT code, r²SCAN single point (8 atoms, 75 k-points): 7 s on 4 vCPUs (AMD EPYC).", "Our DFT code, HSE06 single point with band energies (8 atoms, 5×5×5 k-mesh, bands at 1 k-point): 75 s on 16 vCPUs (AMD EPYC).", "Our DFT code, r²SCAN single point with band energies (8 atoms, 147 k-points, bands at 4 k-points): 8 s on 4 vCPUs (AMD EPYC).", "Our DFT code, r²SCAN DFPT Γ-point phonons, permittivity and Born charges with their ground state (8 atoms, 245 k-points, further k-points of its own for the field's response): 2.5 min on 16 vCPUs (Intel Xeon).", "pydefect, finite-size charge corrections, 13 runs: 2 to 3 s each on 4 vCPUs, summing to 29 s.", "Our DFT code, HSE06 single point of the perfect supercell for the step to the valence-band top (48 atoms, 1 k-point): 27 s on 16 vCPUs (Intel Xeon).", "Our DFT code, HSE06 single point with band edges for the step to the valence-band top (8 atoms, 125 k-points): 22 s on 16 vCPUs (Intel Xeon).", "Its runs, timed or not, include those on the perfect crystal, and the semilocal search for the defect's structures."]}}